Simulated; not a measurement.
{"formula": "MnSnF6", "space_group": "P312", "property": "refractive index and optical absorption", "method": {"name": "r²SCAN+U by independent particles, moved to HSE06's gap, without excitons, local fields, phonons or spin–orbit coupling", "program": "dft", "known_error": "We have no test on magnets, and in our tests on 54 other crystals with direct gaps over 1.2 eV, it missed the refractive index measured below the gap by 3% on average."}, "notes": ["In a magnet one shift for all transitions is crude, and those within an ion's own shell, which colour many such crystals, are missing.", "The onsets share the error of HSE06's gap. We have no test on such salts of divalent manganese, and in our tests on ten ionic halides without moments, to which it gave 4 to 6 eV, HSE06 was 1.1 to 2.6 eV narrower than the measured band gap.", "The remaining notes are on the crystal's structure and ground state.", "In our tests on five chlorides and bromides, the gap in r²SCAN with a U was up to 1.5 eV too narrow. We have tested no fluoride, whose gap may be several eV too narrow.", "r²SCAN+U can choose the wrong magnetic order, or give one to a crystal that really has none."], "caution": "Some of these results are doubtful; see the notes after them.", "structure": {"cell": {"a": 5.081, "c": 4.893}, "sites": [["Mn", "1a", 0, 0, 0], ["Sn", "1d", "1/3", "2/3", 0.5], ["F", "6l", 0.0271, 0.3455, 0.2614]], "relaxed_in": "r²SCAN+U (U = 1.7 eV on Mn)", "starting_structure": "a calculated one from the Alexandria database"}, "values": {"refractive_index_at_long_wavelengths": 1.49, "electronic_permittivity": 2.21, "refractive_index_at_589_nm": 1.5, "refractive_index_at_589_nm_by_polarisation": {"across c": 1.49, "along c": 1.51}, "birefringence_at_long_wavelengths": 0.014, "birefringence_at_589_nm": 0.016, "abbe_number": 55, "onset_of_direct_absorption_at_1_per_μm_eV": 4.75, "onset_above_band_gap_eV": 0.54, "onset_of_direct_absorption_at_10_per_μm_eV": 5.66, "direct_absorption_at_589_nm_per_μm": 0, "efficiency_of_an_ideal_solar_cell_0.5_μm_thick_by_direct_absorption_percent": 0.0}, "ground_state": {"method": "r²SCAN+U", "program": "dft", "energy_above_hull_meV_per_atom": 8, "magnetic_order": "antiferromagnetic"}, "notes_on_the_results": {"notes": ["Every transition is moved up by 1.09 eV, which makes the least direct gap 4.27 eV, as in HSE06. The band gap in HSE06 is 4.21 eV, and without phonons nothing is absorbed between the two.", "The transition across r²SCAN+U's least direct gap is weak: its Kane energy 2|p|²/m is 0.02 eV, as a mean over polarisations (0.03 across c and 0.00 along c). The first transition at that point whose mean Kane energy is 1 eV or more lies 2.98 eV higher.", "Direct absorption that is under 1 per μm, but can still matter in a thick piece, begins at the least direct gap of 4.27 eV.", "The polarisations' onsets lie close together: their spread, from where one reaches 1 per μm to where all do, is 0.06 eV.", "Up to 11 eV, the mean ε₂, smoothed by 0.1 eV, has peaks of 0.94 at 5.9 eV and 1.1 at 8.9 eV.", "The order of its spins splits polarisations that the given structure makes alike, so the spread of the onsets is unsure, and the birefringence may owe something to that order.", "The remaining notes are on the crystal's structure and ground state.", "The crystal lies 8 meV per atom above another structure of this formula, one from the Materials Project in space group R-3."]}, "run_times": {"this_property": ["HSE06 single point with band energies (32 atoms, 15 k-points, bands at 6 k-points, spin-polarised): 3.9 min on 16 vCPUs (Intel Xeon).", "r²SCAN+U single point with independent-particle optics (32 atoms, 128 k-points, 257 bands, k·p interpolation between the k-points, spin-polarised): 2.6 min on 16 vCPUs (AMD EPYC).", "r²SCAN+U single point with independent-particle optics (32 atoms, 128 k-points, 1 k-point for the optics, 70 empty bands, spin-polarised): 3.7 min on 16 vCPUs (Intel Xeon).", "Together these used 2.7 vCPU-hours."]}}